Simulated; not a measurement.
{"formula": "RhPt2Ga2", "space_group": "P-3m1", "property": "relaxed structure and formation energy", "method": {"name": "r²SCAN", "program": "our DFT code", "known_error": "On alloys and other crystals with few anions or none in our tests, it missed measured formation enthalpies by 0.05 eV per atom and volumes by 1.5% on average. Its competing phases and elements may have used any of our builds. Put on one zero, their energies agreed within 0.13 meV per atom in nine of ten, but about one magnetic run in fifty ended in another state."}, "notes": ["A learned potential took the relaxation's first steps, and DFT finished it. No distortion of lower symmetry was looked for, except any that an order of spins or orbitals brings, so the crystal may be unstable against one.", "The values with spin–orbit coupling rest on a further run, with no atom moved. All the others leave it out. In our tests on six compounds, our DFT code and VASP differed by 0.01 eV per atom on average in the coupling's effect on the formation energy.", "The hull is built from a list of measured and predicted phases of these elements, in the same method. Most of those were relaxed by a learned potential and then loosely by DFT, which in a few left the potential's cell as it was.", "In our tests the cohesive energies of 22 transition metals missed by 0.4 eV per atom on average, and a compound carries its elements' errors in proportion.", "The states at the Fermi level are averaged over about 0.1 eV.", "The formation energy is relative to fcc Rh, fcc Pt and α-Ga.", "Our list of phases has no other structure of this formula, so none was compared."], "structure": {"cell": {"a": 4.137, "c": 5.2}, "sites": [["Rh", "1a", 0, 0, 0], ["Pt", "2d", "1/3", "2/3", 0.3308], ["Ga", "2d", "1/3", "2/3", 0.8156]], "relaxed_in": "r²SCAN", "before_relaxation": {"source": "a calculated one from the Alexandria database", "space_group": "P-3m1", "cell": {"a": 4.173, "c": 5.275}, "sites": [["Rh", "1a", 0, 0, 0], ["Pt", "2d", "1/3", "2/3", 0.3316], ["Ga", "2d", "1/3", "2/3", 0.8148]]}}, "values": {"formation_energy_eV_per_atom": -0.605, "energy_above_hull_meV_per_atom": 32, "cohesive_energy_eV_per_atom": 5.1, "band_gap_eV": 0.0, "states_at_fermi_level_per_eV_per_atom": 0.19, "unenhanced_sommerfeld_coefficient_mJ_per_K2_per_mol_of_atoms": 0.45, "density_g_per_cm3": 13.63, "volume_Å3_per_atom": 15.42, "magnetic_order": "none", "formation_energy_with_spin_orbit_eV_per_atom": -0.577, "band_gap_with_spin_orbit_eV": 0.0, "states_at_fermi_level_with_spin_orbit_per_eV_per_atom": 0.19, "dimensions_of_bonding": 3, "is_polar": false, "nearest_neighbours_Å": {"Pt–Ga": 2.51, "Rh–Ga": 2.57}, "neighbours": {"Rh": "6 Ga at 2.57 Å and 6 Pt at 2.94 Å", "Pt": "5 Ga (3 at 2.51, 1 at 2.52 and 1 at 2.68 Å), 3 Rh at 2.94 Å and 3 Pt at 2.97 Å", "Ga": "5 Pt (3 at 2.51, 1 at 2.52 and 1 at 2.68 Å) and 3 Rh at 2.57 Å"}, "shortest_distances_of_other_pairs_Å": {"Ga–Ga": 3.06}, "lowest_mixture_of_other_formulas": [{"formula": "Pt2Ga", "space_group": "Pnma", "share_of_atoms": 0.6, "formation_energy_eV_per_atom": -0.576, "structure_is_by_analogy": true}, {"formula": "RhGa", "space_group": "Pm-3m", "share_of_atoms": 0.4, "formation_energy_eV_per_atom": -0.727, "structure_is_from": "the Materials Project"}], "energy_above_that_mixture_meV_per_atom": 32}, "notes_on_the_results": {"notes": ["No lower state came from starting with parallel spins."]}, "run_times": {"relaxation_and_ground_state": ["The learned potential PET-MAD, first guess at the structure, which DFT may not use (5 atoms): 17 s on 4 vCPUs (Intel Xeon).", "Our DFT code, r²SCAN single point, 5 runs (5 atoms): from 6 s (525 k-points, light settings) to 11 s (1,152 k-points) on 4 vCPUs (AMD EPYC), summing to 42 s.", "Our DFT code, r²SCAN relaxation (5 atoms, 486 k-points, 4 steps): 10 s on 4 vCPUs (AMD EPYC).", "Our DFT code, r²SCAN single point with band energies (5 atoms, 800 k-points, bands at 330 k-points): 12 s on 4 vCPUs (AMD EPYC).", "Our DFT code, r²SCAN single point with density of states (5 atoms, 288 k-points, 2,304-point k-mesh for the density of states): 12 s on 4 vCPUs (AMD EPYC).", "Our DFT code, r²SCAN+SOC single point with density of states (5 atoms, 288 k-points, 2,304-point k-mesh for the density of states): 15 s on 16 vCPUs (AMD EPYC).", "Together these used 10 vCPU-minutes."]}}